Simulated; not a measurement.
{"formula": "LaIn3", "space_group": "Pm-3m", "property": "relaxed structure and ground state", "method": {"name": "BEEF-vdW", "program": "VASP 6.6.1", "in_general": "The crystal is relaxed with density functional theory in VASP, a plane-wave PAW code, using BEEF-vdW, a nonlocal van der Waals functional that was trained on molecules, solids and surfaces, with spin. DFT starts from a learned potential's guess (PET-MAD or PET-OMat) where that lies near the starting structure, and from the starting structure too where the guess goes far. A few collinear magnetic orders are tried wherever a moment survives, and the relaxation keeps the starting symmetry unless such an order lowers it. All this is at 0 K, for perfectly ordered crystals, without zero-point energy, spin–orbit coupling or a Hubbard U. VASP gives the energies, forces and stresses, and our own optimiser moves the atoms and the cell, with the stress corrected for the finite cutoff."}, "values": {"volume_Å3_per_atom": 28.19, "density_g_per_cm3": 7.12, "formation_energy_eV_per_atom": -0.467, "band_gap_eV": 0.0, "magnetic_order": "none"}, "structure": {"cell": {"a": 4.831}, "sites": [["La", "1a", 0, 0, 0], ["In", "3c", 0, 0.5, 0.5]], "relaxed_in": "BEEF-vdW", "starting_structure": "a calculated one from the Materials Project", "before_relaxation": {"space_group": "Pm-3m", "cell": {"a": 4.774}, "sites": [["La", "1a", 0, 0, 0], ["In", "3c", 0, 0.5, 0.5]]}}, "notes_on_the_results": {"notes": ["Relaxed LaIn₃: space group Pm-3m, 4 atoms in the primitive cell, 28.19 Å³ per atom, 7.12 g/cm³", "Neighbours: La has 12 In at 3.42 Å [cuboctahedron]. In has 4 La at 3.42 Å and 8 In at 3.42 Å [cuboctahedron].", "Formation energy: −0.467 eV per atom, from double hcp La (space group P6_3/mmc) and tetragonal In (space group I4/mmm).", "Magnetism: no moments survive from a start with parallel spins.", "Band gap (BEEF-vdW): none, so it is a metal. The density of states at the Fermi level, averaged over about 0.1 eV, is 0.56 per eV per atom."]}, "run_times": {"this_calculation": ["VASP, BEEF-vdW single point (4 atoms, 54 k-points, spin-polarised, light settings): 28 s on 16 vCPUs (AMD EPYC).", "The learned potential PET-OMat, finite-difference Hessian to precondition DFT's relaxation, 2 runs (4 atoms): 6 to 8 s each on 4 vCPUs (Intel Xeon).", "VASP, BEEF-vdW relaxation, 2 runs (4 atoms, 3 steps): 56 s (256 k-points) and 2.0 min (11×11×11 k-mesh) on 16 vCPUs (Intel Xeon).", "VASP, BEEF-vdW single point with band energies (4 atoms, 500 k-points, bands at 72 k-points): 56 s on 16 vCPUs (Intel Xeon).", "Together these used 71 vCPU-minutes."]}}